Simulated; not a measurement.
{"formula": "Nd2Zr2O7", "space_group": "Fd-3m", "property": "relaxed structure and ground state", "method": {"name": "PBE", "program": "our DFT code", "in_general": "The crystal is relaxed with density functional theory in our DFT code, a plane-wave PAW code, using PBE, a GGA functional, with spin. DFT starts from a learned potential's guess (PET-MAD or PET-OMat) where that lies near the starting structure, and from the starting structure too where the guess goes far. A few collinear magnetic orders are tried wherever a moment survives, and the relaxation keeps the starting symmetry unless such an order lowers it. All this is at 0 K, for perfectly ordered crystals, without zero-point energy, spin–orbit coupling, a Hubbard U or long-range dispersion forces.", "caveats": ["Holding 4f in the core can leave false steps in formation energy against La and Lu, which keep it in the valence. We haven't measured them in PBE. A frozen 4f shell overstates the lanthanides' contraction. In our r²SCAN tests against measured cells, insulators' volumes were typically 2% too large with Pr or Nd and 1 to 2% too small with Dy to Tm, against 0.5% too large with Y, La or Lu.", "Our PAW files hold the 4f electrons of Nd in the core, as those of a trivalent ion, so its 4f moments and levels are left out unless a method treats that shell by name."]}, "notes": ["Nd is calculated as trivalent, with its 4f electrons held in the core, so their moment and levels are left out. Its PAW file is pslibrary's, regenerated by Quantum ESPRESSO 7.5's atomic code with an added f projector that was set by agreement with VASP.", "Holding 4f in the core can leave false steps in formation energy against La and Lu, which keep it in the valence. We haven't measured them in PBE. A frozen 4f shell overstates the lanthanides' contraction. In our r²SCAN tests against measured cells, insulators' volumes were typically 2% too large with Pr or Nd and 1 to 2% too small with Dy to Tm, against 0.5% too large with Y, La or Lu."], "structure": {"origin_choice": 2, "cell": {"a": 10.764}, "sites": [["Nd", "16c", 0, 0, 0], ["Zr", "16d", 0.5, 0.5, 0.5], ["O", "8a", 0.125, 0.125, 0.125], ["O", "48f", 0.4159, 0.125, 0.125]], "relaxed_in": "PBE", "starting_structure": "a measured one from the Crystallography Open Database", "before_relaxation": {"space_group": "Fd-3m", "origin_choice": 2, "cell": {"a": 10.684}, "sites": [["Nd", "16c", 0, 0, 0], ["Zr", "16d", 0.5, 0.5, 0.5], ["O", "8a", 0.125, 0.125, 0.125], ["O", "48f", 0.4154, 0.125, 0.125]]}}, "values": {"volume_Å3_per_atom": 14.17, "density_g_per_cm3": 6.21, "formation_energy_eV_per_atom": -3.423, "band_gap_eV": 3.56, "least_direct_gap_eV": 3.58, "magnetic_order_without_4f_moments": "none"}, "measured": ["Measured at an unlisted temperature: a = 10.684 Å (Physica Status Solidi, Sectio B: Basic Research 101, 765, 1980; COD 1530978). The relaxed volume is 2.3% larger. In the measured cell, the relaxed fractional coordinates put every atom within 0.01 Å of its measured place."], "notes_on_the_results": {"notes": ["Relaxed Nd₂Zr₂O₇: space group Fd-3m, 22 atoms in the primitive cell, 14.17 Å³ per atom, 6.21 g/cm³", "Neighbours: Nd has 8 O (2 at 2.33 and 6 at 2.61 Å). Zr has 6 O at 2.11 Å [ZrO₆ octahedron, angles 82 to 98°]. O1 has 4 Nd at 2.33 Å. O2 has 2 Zr at 2.11 Å (129° apart) and 2 Nd at 2.61 Å. The shortest Nd–Nd distance is 3.81 Å, Nd–Zr 3.81 Å and Zr–Zr 3.81 Å.", "Formation energy: −3.423 eV per atom, from double hcp Nd (space group P6_3/mmc), hcp Zr (space group P6_3/mmc) and O₂ molecules.", "Magnetism: no moments survive from a start with parallel spins. Nd's 4f moment is left out, since its 4f electrons are held in the core.", "Band gap (PBE): 3.56 eV, indirect, from X to Γ. The least direct gap is 3.58 eV, at Γ."]}, "run_times": {"this_calculation": ["The learned potential PET-OMat, first guess at the structure, which DFT may not use (22 atoms): 9 s on 4 vCPUs (AMD EPYC).", "Our DFT code, PBE single point, 2 runs (22 atoms): 8 s (3×3×3 k-mesh, spin-polarised) and 8 s (5×5×5 k-mesh) on 4 vCPUs (AMD EPYC).", "Our DFT code, PBE relaxation (22 atoms, 3×3×3 k-mesh, 5 steps): 40 s on 4 vCPUs (AMD EPYC).", "Our DFT code, PBE single point with band energies, 2 runs (22 atoms, 3×3×3 k-mesh): 7 s (bands at 5 k-points) and 11 s (bands at 20 k-points) on 4 vCPUs (AMD EPYC).", "Together these used 5.5 vCPU-minutes."]}}